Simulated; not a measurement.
{"formula": "Cu2PdSnS4", "space_group": "I-42m", "property": "Mössbauer parameters", "of": {"nucleus": "119Sn"}, "method": {"name": "r²SCAN", "program": "dft", "known_error": "In our tests its isomer shifts missed 27 measured ones by 0.12 mm/s on average, and its splittings were typically a quarter off, and too large for tin(II)."}, "notes": ["The parameters are for atoms at rest. Velocities are for the γ ray of 23.87 keV. The splitting has the sign of eQVzz, for the excited level's tabulated quadrupole moment Q of −132 mb (Stone, IAEA, INDC(NDS)-0833, 2021).", "The hyperfine field rests on the calculated magnetic order, leaves out its orbital and dipolar parts, and isn't given as a value. At Sb in Pd₂MnSb it was 15% too large (Phys. Rev. C 13, OSTI 7362589).", "The isomer shift is against CaSnO₃ or SnO₂, from the density at the nucleus by a straight line that is fitted to the measured shifts of 27 sites. How well it ranks similar crystals hasn't been tested.", "Spin–orbit coupling is left out, which can move the gradients at and beside Sn. In our tests it moved some heavy elements' by next to nothing, and Bi's in Bi₂Se₃ by over half."], "caution": "Some of these results are doubtful; see the notes after them.", "structure": {"cell": {"a": 5.408, "c": 10.856}, "sites": [["Cu", "4d", 0, 0.5, 0.25], ["Pd", "2a", 0, 0, 0], ["Sn", "2b", 0, 0, 0.5], ["S", "8i", 0.2433, 0.2433, 0.1365]], "relaxed_in": "r²SCAN", "starting_structure": "a calculated one from the Alexandria database"}, "values": {"sites": {"Sn": {"isomer_shift_mm_per_s": 1.8, "quadrupole_splitting_mm_per_s": 0.31, "Vzz_1e21_V_per_m2": -3.79, "asymmetry": 0, "Vzz_axis": "along c", "contact_hyperfine_field_T": null}}}, "ground_state": {"method": "r²SCAN", "program": "dft", "energy_above_hull_meV_per_atom": 120, "magnetic_order": "ferromagnetic", "kind_of_order_is_decided_in_this_method": false}, "notes_on_the_results": {"notes": ["The run for the nuclei lost most of the crystal's weak moments, so its values aren't those of the magnetic state.", "At Sn the calculation gives a contact hyperfine field of zero.", "By Löwdin's projections, Sn's valence shell holds 1.29 s and 1.96 p electrons, of which the p orbital along the axis of Vzz holds 0.68 electrons, and the two across it 0.64 each on average. These counts move charge from anions to cations, so they compare only between sites with like neighbours, and to about 0.03 electron. In our tests an imbalance of under 0.2 electron followed the gradient poorly. In a few test crystals an s electron was worth about +3.6 mm/s of shift, and a p electron −0.4.", "The remaining notes are on the crystal's structure and ground state.", "DFT often gives a metal weak moments that the real one lacks, so this one's may not be real."]}, "run_times": {"this_property": ["r²SCAN single point with electric field gradients, 2 runs (8 atoms, spin-polarised): 47 s (1,152 k-points) and 81 s (15×15×15 k-mesh) on 16 vCPUs.", "r²SCAN single point (8 atoms, 600 k-points, spin-polarised): 1.9 min on 4 vCPUs (Intel Xeon).", "Together these used 42 vCPU-minutes."]}}